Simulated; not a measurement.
{"formula": "LaMg6Cu6", "space_group": "Immm", "property": "Bader charges", "method": {"name": "r²SCAN, with Bader's analysis of an all-electron density by linearised augmented plane waves (LAPW), on the structure that was relaxed by PAW", "program": "The DFT code, after a first analysis in the DFT code", "known_error": "LAPW is used since a first analysis by PAW showed a very flat density between the atoms. There a small change of the density can create, remove or multiply the electrons outside the atoms, and the DFT code warns that even a small error or strain can change an atom's charge by over 1 e. We give no figure for LAPW's own error, and these values are for one functional, one volume and one k-mesh, and for its default basis. A larger basis can still change or remove a faint maximum."}, "notes": ["Sites are numbered by element in the order of the structure's list, and are given only where an element's atoms differ by 0.05 e or more.", "A Bader charge is not an oxidation state: in a salt it's usually smaller, and in an alloy it also counts how the atoms share the space.", "Our own script averages the atoms' charges, and gives any maximum of the density on a bond between two like atoms of a non-metal or metalloid to those atoms.", "Electrons between the atoms, as in an electride, count as an atom's unless the density has a maximum there."], "values": {"mean_charges_e": {"La": 1.06, "Mg": 1.38, "Cu": -1.53}, "charges_of_unlike_sites_e": {"Mg1": 1.33, "Mg2": 1.39, "Mg3": 1.42, "Cu1": -1.47, "Cu2": -1.57}, "mean_basin_volumes_Å3": {"La": 24.6, "Mg": 7.6, "Cu": 25.1}, "electrons_outside_the_atoms_per_formula_unit": 0.12}, "structure": {"cell": {"a": 5.162, "b": 9.226, "c": 9.323}, "sites": [["La", "2a", 0, 0, 0], ["Mg", "4g", 0, 0.3407, 0], ["Mg", "4i", 0, 0, 0.3493], ["Mg", "4j", 0.5, 0, 0.196], ["Cu", "4h", 0, 0.2716, 0.5], ["Cu", "8k", 0.25, 0.25, 0.25]], "relaxed_in": "r²SCAN", "starting_structure": "a calculated one from the Alexandria database"}, "ground_state": {"method": "r²SCAN", "program": "dft", "energy_above_hull_meV_per_atom": 56, "magnetic_order": "none"}, "notes_on_the_results": {"notes": ["The density has maxima away from the nuclei, whose 0.12 electrons per formula unit belong to no atom.", "The cell's one such maximum is faint: on the way to a nearby nucleus the density falls by only 0.052%. The charges of a formula unit's atoms add up to the electrons outside the atoms, and so depend on it too.", "A run by PAW on the same build, with a cutoff of 700 eV, has 0.12 electrons per formula unit outside the atoms, and the same charges within 0.01 e."]}, "run_times": {"this_property": ["r²SCAN single point with Bader charges (13 atoms, 384 k-points): 20 s on 16 vCPUs (Intel Xeon).", "r²SCAN all-electron LAPW single point with Bader charges (13 atoms, 384 k-points): 3.8 min on 4 vCPUs (Intel Xeon).", "r²SCAN single point with Bader charges (13 atoms, 384 k-points, 700 eV cutoff): 49 s on 4 vCPUs (Intel Xeon).", "Together these used 24 vCPU-minutes."]}}